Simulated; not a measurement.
{"formula": "FePtBr6", "space_group": "C2/c", "property": "electric field gradients and quadrupole couplings", "method": {"name": "r²SCAN+U+rVV10 (U = 2.5 eV on Fe)", "program": "dft", "known_error": "In our tests on 74 crystals, none a known magnet or with a U, 83 quadrupole couplings lay typically 10% from the measured ones, but small ones can be far off, and in four salts with nearly degenerate d orbitals Fe's Mössbauer splittings were mostly 1.6 to 3 times too large."}, "notes": ["The gradients are for atoms at rest. Vzz is the tensor's principal value of largest size. A coupling is the size of eQVzz/h, for the isotope's tabulated quadrupole moment Q (Stone, IAEA, INDC(NDS)-0833, 2021). A site's number counts its element's sites in the structure's order.", "Spin–orbit coupling is left out, which can move the gradients at and beside Pt. In our tests it moved some heavy elements' by next to nothing, and Bi's in Bi₂Se₃ by over half.", "The gradients are those of the magnetic state, whose order, uneven filling of the orbitals or slight distortion can give a site a gradient or an asymmetry that the structure's symmetry forbids. Where it makes a site's atoms differ, the largest is given. An NQR line leaves out the hyperfine field of that order, which would split it.", "The remaining notes are on the crystal's structure and ground state.", "The crystal's structure is within 0.1 Å of space group P-31c.", "In our tests on five chlorides and bromides, the gap in r²SCAN with a U was up to 1.5 eV too narrow.", "r²SCAN+U+rVV10 can choose the wrong magnetic order, or give one to a crystal that really has none.", "With a U, an order of the d orbitals can distort a crystal far more than it really does."], "caution": "The crystal's structure or ground state is in some doubt; see the notes after the results.", "values": {"sites": {"Fe": {"Vzz_1e21_V_per_m2": 19.6, "asymmetry": 0.09}, "Pt": {"Vzz_1e21_V_per_m2": null}, "Br1": {"Vzz_1e21_V_per_m2": 50.8, "asymmetry": 0.5, "Vzz_axis": "towards a neighbouring Pt", "isotope": "79Br", "quadrupole_coupling_size_MHz": 380, "highest_NQR_line_MHz": 197}, "Br2": {"Vzz_1e21_V_per_m2": 52.6, "asymmetry": 0.45, "Vzz_axis": "towards a neighbouring Pt", "isotope": "79Br", "quadrupole_coupling_size_MHz": 392, "highest_NQR_line_MHz": 203}, "Br3": {"Vzz_1e21_V_per_m2": 50.8, "asymmetry": 0.47, "Vzz_axis": "towards a neighbouring Pt", "isotope": "79Br", "quadrupole_coupling_size_MHz": 379, "highest_NQR_line_MHz": 197}}}, "structure": {"cell": {"a": 6.473, "b": 11.204, "c": 11.99, "beta": 90.09}, "sites": [["Fe", "4e", 0, 0.0015, 0.25], ["Pt", "4e", 0, 0.6665, 0.25], ["Br", "8f", 0.15, 0.1746, 0.8704], ["Br", "8f", 0.1628, 0.4868, 0.8711], ["Br", "8f", 0.1875, 0.162, 0.3704]], "relaxed_in": "r²SCAN+U+rVV10 (U = 2.5 eV on Fe)", "starting_structure": "a guess, made by putting other elements into another crystal's structure, and relaxing or resizing it with learned potentials"}, "ground_state": {"method": "r²SCAN+U+rVV10", "program": "dft", "energy_above_hull_meV_per_atom": 0, "magnetic_order": "antiferromagnetic"}, "notes_on_the_results": {"notes": ["In 10²¹ V/m², Vzz comes out as +1.44 (asymmetry 0.48) at Pt. That isn't given as a value, since it's what is left of large parts that cancel, on which our codes have disagreed.", "By Löwdin's projections, Br1's p orbital along the axis of Vzz holds 1.49 electrons, and the two across it 1.92 each on average; Br2's p orbital along the axis of Vzz holds 1.48 electrons, and the two across it 1.92 each on average; Br3's p orbital along the axis of Vzz holds 1.49 electrons, and the two across it 1.91 each on average. These counts move charge from anions to cations, so they compare only between sites with like neighbours, and to about 0.03 electron. In our tests such counts followed large changes of a gradient, but not always those of about 10%.", "The remaining notes are on the crystal's structure and ground state.", "The crystal's relaxation began in space group P-31c with 16 atoms in the primitive cell, and didn't keep that symmetry.", "The electrons with a U may settle in several states, and this is the lowest that a search found in this cell."]}, "run_times": {"this_property": ["r²SCAN+U+rVV10 single point with electric field gradients (16 atoms, 108 k-points, spin-polarised): 89 s on 16 vCPUs (Intel Xeon).", "r²SCAN+U+rVV10 single point (16 atoms, 108 k-points, spin-polarised): 1.9 min on 16 vCPUs (Intel Xeon).", "Together these used 53 vCPU-minutes."]}}